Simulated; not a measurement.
{"formula": "FeV2S4", "space_group": "C2/m", "property": "magnetic ordering temperature, exchange couplings and magnons", "method": {"name": "r²SCAN linear response, with a classical Monte Carlo", "program": "The DFT code and UppASD 6.0.2"}, "notes": ["These values belong to the calculated collinear order, which may well not be the real one, and another order would have others.", "The spins are turned slightly, with all the electrons free to relax, and the energy is mapped on E = −Σ J e·e over pairs of unit vectors, so a positive J favours parallel spins.", "The response is on a k-mesh of 972 points, with 82 empty bands and a smearing of 0.1 eV.", "The Curie–Weiss temperature is much rougher than an ordering temperature, and can have the wrong sign where couplings compete.", "A coupling's neighbours are the number of such pairs that an atom of its first site has, on average.", "An element's sites are numbered as they come in the structure.", "The remaining notes are on the crystal's structure and ground state.", "r²SCAN can give a metal moments that are too large, or that the real one lacks, and can choose the wrong order."], "caution": "The crystal's structure or ground state is in some doubt; see the notes after the results.", "structure": {"cell": {"a": 12.675, "b": 3.466, "c": 5.897, "beta": 115.96}, "sites": [["Fe", "2a", 0, 0, 0], ["V", "4i", 0.2594, 0, 0.2923], ["S", "4i", 0.119, 0, 0.454], ["S", "4i", 0.3621, 0, 0.0195]], "relaxed_in": "r²SCAN", "starting_structure": "a calculated one from the Materials Project"}, "values": {"curie_temperature_K": 423, "mean_field_temperature_K": 673, "curie_weiss_temperature_K": -255, "model_keeps_the_order": true, "magnon_bandwidth_meV": 327, "mean_spins_with_what_they_induce_μB": {"Fe": 3.7, "V": 1.85}, "chief_couplings": [{"pair": "Fe–V", "distance_Å": 2.97, "neighbours": 2, "spins": "opposed", "J_meV": -35.2}, {"pair": "Fe–V", "distance_Å": 4.31, "neighbours": 4, "spins": "opposed", "J_meV": -16.7}, {"pair": "Fe–V", "distance_Å": 4.46, "neighbours": 4, "spins": "opposed", "J_meV": -5.0}, {"pair": "Fe–V", "distance_Å": 6.34, "neighbours": 2, "spins": "opposed", "J_meV": -3.4}, {"pair": "V–V", "distance_Å": 3.09, "neighbours": 2, "spins": "parallel", "J_meV": 50.2}, {"pair": "V–V", "distance_Å": 3.47, "neighbours": 2, "spins": "parallel", "J_meV": -3.0}, {"pair": "V–V", "distance_Å": 3.77, "neighbours": 2, "spins": "parallel", "J_meV": 4.4}, {"pair": "Fe–Fe", "distance_Å": 3.47, "neighbours": 2, "spins": "parallel", "J_meV": 7.6}]}, "measured": ["The measured Néel temperature of its Fe atoms is 131 K (quoted by Yadav and Rastogi, arXiv:0808.1334, 2008)."], "ground_state": {"method": "r²SCAN", "program": "dft", "energy_above_hull_meV_per_atom": 22, "magnetic_order": "ferrimagnetic"}, "notes_on_the_results": {"notes": ["In this calculation it is a metal. The moments on S1 (0.11 μB) and S2 (0.11 μB) count as induced, and not as spins.", "All of one atom's couplings add up to: Fe +157, V +182 meV. In such a sum each counts as positive where it favours this order. The model fades them out between 7 and 14 Å, and each sum is of the faded ones, though the chief couplings are given whole. In the model, parallel spins lie 103 meV per spin above this order, with the structure held.", "In the model this order is stable against every small turn, so no spiral, canting or other order lies lower.", "The magnons are from linear spin-wave theory without anisotropy, and long waves travel at 38 km/s in the fastest direction and 20 in the slowest. The higher magnons would be broadened by the electrons' spin flips.", "The remaining notes are on the crystal's structure and ground state.", "The ground state's bands, in r²SCAN, touch or overlap only slightly, and that functional can close a real gap."]}, "run_times": {"this_property": ["r²SCAN single point (7 atoms, 135 k-points, spin-polarised, light settings): 18 s on 4 vCPUs (Intel Xeon).", "r²SCAN single point with exchange couplings (7 atoms, 972 k-points, spin-polarised): 38 min on 16 vCPUs (AMD EPYC).", "UppASD, classical Heisenberg Monte Carlo temperature scan with the model's ground state and spin waves (3 spins and 449 couplings per cell, supercells of some thousands of spins): 14 s on 16 vCPUs (Intel Xeon).", "Together these used 10 vCPU-hours."]}}